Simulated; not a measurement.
{"subject": "Segregation of N as an interstitial to the coincidence interface of Pnma NiSi(010) with two sheets of graphene", "series": ["Guests as interstitials at the coincidence interface of Pnma NiSi(010) with two sheets of graphene, in which the guest changes", "N as an interstitial at the interfaces of NiSi (MnP type), in which the other material or the faces that meet changes"], "method": "Plane-wave PAW r²SCAN+rVV10, at a cutoff of 510 eV, with no spin–orbit coupling, zero-point energy or entropy. The periodic cell has 214 sites and one guest for every 1.13 nm² of the interface, 7.5 Å from its images. Its size is fixed, and its second interface, whose atoms are held, is 15.1 Å away across the NiSi. The learned potential PET-MAD proposed forms at the interface from 66 starts. r²SCAN+rVV10 relaxed 6 of those forms, mostly the likeliest to be lowest. The perfect crystal, in a cell of 96 sites, was searched likewise. Throughout, the perfect crystal included, the guest is an added atom. It may prefer another sort of site, which isn't compared here. A guest beside a vacancy wasn't tried, and a large one may lie lower there. Nor was it tried on the sites of the C or inside that, where it may lie lower. Relaxations ran to 0.015 eV/Å, looser than the program's default, on 3 k-points with a Gaussian smearing of 0.25 eV. Each energy is a single point on 24 k-points, at a smearing of 0.15 eV, with a search for lower electronic states, extrapolated to no smearing. In those the program solves a few k-points and interpolates to the rest, which isn't its default, and the search's trials take a coarser mesh. The other cells' meshes are about as dense. The other methods are such single points on r²SCAN+rVV10's lowest structures, scaled to their own volume of NiSi: rev-vdW-DF2 (480 eV, lengths × 1.009) and RPBE+D4 (480 eV, lengths × 0.9953). Neighbours are an element's atoms up to 1.25 times as far as its nearest. A segregation energy is a form's energy less that of the guest's lowest form in the perfect crystal, so a negative one means that the interface binds it. Whether the guest would dissolve or precipitate isn't tested.", "known_errors": "In our tests on 6 cases at interfaces, twice the area moved the lowest segregation energy by 0.04 eV on average (8% of the mean size, and at most 0.11 eV), and the change in the work of separation by 0.07 eV on average (8% of the mean size, and at most 0.18 eV). Harder searches on other potentials found a form over 0.05 eV lower, in the bulk or at the interface, in none of 20 random cases, and on the faces in 4 of 20. None of those tests had a compound wire or SiO2. An added guest in a conducting compound has many forms. ", "lab_check": "Too few measurements could be compared to pass or fail our segregation energies at interfaces. Against the only one, a loosely measured enthalpy at Al's interface with Al₂O₃, r²SCAN bound the guest too weakly, by 57% of the measured size.", "clean_interface": {"method": "r²SCAN+rVV10", "surface_cells_of_wire_and_partner": [4, 21], "angle_between_their_shortest_lattice_vectors_deg": 12.6, "wire_strain_percent": 0, "partner_principal_strains_percent": [2.4, 1.0], "wire_thickness_A": 15.1, "partner_thickness_A": 6.9, "wire_atoms_in_a_full_layer": 16, "wire_atoms_added_at_the_interface": 2, "wires_outer_layers": [{"atoms": 18, "spacing_from_the_partners_first_layer_A": 3.51}], "pairs_across_the_interface": {"Ni-C": {"shortest_A": 3.1}, "Si-C": {"shortest_A": 3.19}}, "work_of_separation_J_m2": 0.41, "parted_face": "The faces keep the interface's own arrangement or number of atoms, so they aren't both perfect.", "work_of_adhesion_against_a_perfect_face_J_m2": 0.42, "work_of_parting_one_layer_within_the_wire_J_m2": 3.27, "found_by": "learned potentials' searches over translations and the number of the wire's formula units, with the lowest forms relaxed in r²SCAN+rVV10. The orientation and termination were chosen, and the interface was kept sharp."}, "in_the_perfect_crystal": [{"form": "interstitial", "r²SCAN+rVV10": {"nearest_site_of_the_clean_cell_A": 1.48, "guest_to_neighbours_A": {"Si": [1.71, 1.82], "Ni": [1.93, 1.98, 1.98]}, "guest_Voronoi_volume_A3": 8.3, "largest_move_of_the_host_A": 0.29, "guest_Bader_charge_e": -2.02, "guest_Hirshfeld_moment_muB": 0.0}, "rev-vdW-DF2": {"guest_Hirshfeld_moment_muB": 0.0}, "RPBE+D4": {"guest_Hirshfeld_moment_muB": 0.0}}, {"form": "near a site of Ni, whose atom it has pushed into a hole", "r²SCAN+rVV10": {"site_without_the_guest": {"neighbours": "6 Si at a mean 2.33 Å and 4 Ni at a mean 2.66 Å", "Voronoi_volume_A3": 11.4}, "guest_off_that_site_A": 1.05, "guest_to_neighbours_A": {"Si": [1.8, 1.82, 1.82], "Ni": [1.91]}, "guest_Voronoi_volume_A3": 9.8, "largest_move_of_the_host_but_for_the_pushed_atom_A": 0.48, "guest_Bader_charge_e": -2.26, "guest_Hirshfeld_moment_muB": 0.0, "above_the_lowest_eV": 0.22}}], "at_the_interface": [{"form": "interstitial, 1.3 Å from the plane", "such_places_per_nm2": 0.88, "r²SCAN+rVV10": {"nearest_site_of_the_clean_cell_A": 1.8, "guest_to_neighbours_A": {"Si": [1.73, 1.75], "Ni": [1.99, 2.23]}, "guest_Voronoi_volume_A3": 13.2, "largest_move_of_the_host_A": 0.22, "guest_Bader_charge_e": -2.0, "guest_Hirshfeld_moment_muB": 0.0, "segregation_energy_eV": -3.02}, "rev-vdW-DF2": {"guest_Hirshfeld_moment_muB": 0.0}, "RPBE+D4": {"guest_Hirshfeld_moment_muB": 0.0}}, {"form": "interstitial, 1.3 Å from the plane", "such_places_per_nm2": 0.88, "r²SCAN+rVV10": {"nearest_site_of_the_clean_cell_A": 1.72, "guest_to_neighbours_A": {"Si": [1.75, 1.77], "Ni": [1.99, 2.19]}, "guest_Voronoi_volume_A3": 13.4, "largest_move_of_the_host_A": 0.17, "guest_Bader_charge_e": -1.99, "guest_Hirshfeld_moment_muB": 0.0, "segregation_energy_eV": -2.98}}, {"form": "interstitial, 1.3 Å from the plane", "such_places_per_nm2": 0.88, "r²SCAN+rVV10": {"nearest_site_of_the_clean_cell_A": 1.34, "guest_to_neighbours_A": {"Si": [1.75, 1.75], "Ni": [1.98, 2.2]}, "guest_Voronoi_volume_A3": 12.6, "largest_move_of_the_host_A": 0.43, "guest_Bader_charge_e": -2.01, "guest_Hirshfeld_moment_muB": 0.0, "segregation_energy_eV": -2.91}}, {"form": "interstitial, 1.3 Å from the plane", "such_places_per_nm2": 0.88, "r²SCAN+rVV10": {"nearest_site_of_the_clean_cell_A": 1.46, "guest_to_neighbours_A": {"Si": [1.71, 1.73], "Ni": [1.96, 2.22]}, "guest_Voronoi_volume_A3": 12.7, "largest_move_of_the_host_A": 0.34, "guest_Bader_charge_e": -2.03, "guest_Hirshfeld_moment_muB": 0.0, "segregation_energy_eV": -2.55}}, {"form": "interstitial, 1.3 Å from the plane", "such_places_per_nm2": 0.88, "r²SCAN+rVV10": {"nearest_site_of_the_clean_cell_A": 1.69, "guest_to_neighbours_A": {"Si": [1.75, 1.82], "Ni": [2.01, 2.09, 2.24]}, "guest_Voronoi_volume_A3": 11.4, "largest_move_of_the_host_A": 0.22, "guest_Bader_charge_e": -1.94, "guest_Hirshfeld_moment_muB": 0.0, "segregation_energy_eV": -2.5}}, {"form": "interstitial, 0.8 Å from the plane", "such_places_per_nm2": 0.88, "r²SCAN+rVV10": {"nearest_site_of_the_clean_cell_A": 1.41, "guest_to_neighbours_A": {"Si": [1.68, 1.69], "Ni": [2.03]}, "guest_Voronoi_volume_A3": 13.1, "largest_move_of_the_host_A": 0.33, "guest_Bader_charge_e": -2.08, "guest_Hirshfeld_moment_muB": 0.0, "segregation_energy_eV": -2.41}}], "lowest_form": {"segregation_energy_eV": {"r²SCAN+rVV10": -3.02, "rev-vdW-DF2": -2.79, "RPBE+D4": -3.14}, "agreement": "The methods agree on the sign. In r²SCAN+rVV10, rev-vdW-DF2 and RPBE+D4 the interface binds the guest. They span 0.35 eV, or 11% of the largest."}, "cohesion": {"method": "The cell is parted between its two materials by 13 Å of vacuum, with a dipole correction, and relaxed. The change in the work of separation is the guest's energy on the faces less that in its lowest form at the interface (Rice and Wang's measure), so a positive one strengthens it and a negative one embrittles it. This is ideal brittle parting, with no plasticity, and it matters only as far as the guest gathers there. r²SCAN+rVV10 relaxed 5 of the potential's forms on the faces. The two materials stay joined at the cell's second interface.", "lab_check": "This sort missed its lab check, of the sign of a guest's effect on adhesion. With the guest in the lowest form that counted on either face, r²SCAN (in some cases r²SCAN+rVV10) had the right sign in 12 of 13 cases where it lowers a measured adhesion, and in 6 of 11 where it raises one (3 of 11 before we found values on oxides' faces unsound, and stopped counting them). With the guest kept on the wire's face those were 9 of 13 and 9 of 11. Most of the measurements are loose, and a bare face can be far more reactive than a real one.", "with_the_guest_on_the_face_of_the_wire": {"form": "added, in the outermost plane of the face of NiSi", "r²SCAN+rVV10": {"guest_to_neighbours_A": {"Si": [1.73, 1.75], "Ni": [1.99, 2.24]}, "largest_move_of_the_host_A": 0.24, "guest_Bader_charge_e": -2.0, "guest_Hirshfeld_moment_muB": 0.0, "change_in_work_function_eV": -0.02, "segregation_energy_eV": -2.99}, "rev-vdW-DF2": {"guest_Hirshfeld_moment_muB": 0.0}, "RPBE+D4": {"guest_Hirshfeld_moment_muB": 0.0}, "change_in_work_of_separation_eV_per_guest": {"r²SCAN+rVV10": 0.03, "rev-vdW-DF2": 0.03, "RPBE+D4": 0.06}, "at_this_coverage": {"r²SCAN+rVV10": {"J_m2": 0.0, "percent_of_the_clean_work": 1.0}}, "agreement": "In RPBE+D4 it raises the work of separation of the interface. In r²SCAN+rVV10 and rev-vdW-DF2 the value is within 0.05 eV of zero. They span 0.03 eV, or 50% of the largest."}, "with_the_guest_on_the_face_of_the_other_material": {"form": "added, 1.5 Å beyond the outermost plane of the face of C", "r²SCAN+rVV10": {"guest_to_neighbours_A": {"C": [1.46, 1.46]}, "largest_move_of_the_host_A": 1.36, "guest_Bader_charge_e": -0.56, "guest_Hirshfeld_moment_muB": 0.74, "change_in_work_function_eV": 0.31, "segregation_energy_eV": 2.43}, "rev-vdW-DF2": {"guest_Hirshfeld_moment_muB": 0.56}, "RPBE+D4": {"guest_Hirshfeld_moment_muB": 0.57}, "change_in_work_of_separation_eV_per_guest": {"r²SCAN+rVV10": 5.45, "rev-vdW-DF2": 5.19, "RPBE+D4": 5.52}, "at_this_coverage": {"r²SCAN+rVV10": {"J_m2": 0.77, "percent_of_the_clean_work": 188.0}}, "agreement": "The methods agree on the sign. In r²SCAN+rVV10, rev-vdW-DF2 and RPBE+D4 it raises the work of this parting, which isn't the easiest. They span 0.33 eV, or 6% of the largest."}}, "structure": {"about": "The lowest form at the interface, relaxed in r²SCAN+rVV10, in Å, from the guest outwards. The interface is normal to z.", "cell": [[5.098, 5.557, 0.0], [-10.196, 11.113, 0.0], [0.399, -1.539, 21.963]], "atoms": "N 0.00 0.00 0.00; Si -1.64 0.41 -0.40; Si 0.92 -1.42 -0.45; Ni 0.18 1.89 -0.60; Ni 0.02 -0.16 -2.22; C -0.48 0.07 3.05; Si 1.71 1.37 -2.19; C 0.90 0.51 3.04; Si -0.88 -2.29 -2.17; Ni 2.60 -0.80 -2.06; C -0.80 -1.34 3.04; Ni -2.59 -0.78 -2.08; Ni -2.35 2.60 -0.58; C -1.53 1.04 3.06; Ni 0.17 -3.53 -0.69; Si 3.51 0.68 -0.51; C 1.95 -0.46 3.02; C 1.22 1.92 3.04; C 0.25 -2.31 3.02; Ni -2.45 -2.85 -0.64; C 1.63 -1.87 3.02; Si -0.81 3.15 -2.18; Ni 2.67 -2.92 -0.58; C -1.20 2.45 3.07; Si -1.60 0.41 -3.79; C -2.18 -1.78 3.04; Si 0.82 4.04 -0.45; Si 1.01 -1.41 -3.80; C 0.17 2.89 3.06; C -2.90 0.60 3.06; Si -3.48 1.39 -2.12; Ni 0.10 1.92 -3.87; C 3.32 -0.01 3.02; C -3.23 -0.81 3.06; Ni 4.37 -1.28 -0.05; C 2.60 2.36 3.03; C -0.07 -3.72 3.02; C 2.68 -2.84 3.02; C 3.65 1.39 3.02; Si 1.76 -4.21 -2.15; C -2.26 3.42 3.08; Si 3.57 0.41 -3.77; Ni -2.46 2.59 -3.82; Ni 0.12 -3.60 -3.79; C -3.96 1.57 3.08; C 0.49 4.30 3.07; Si 4.30 -2.32 -2.13; Ni 2.66 2.63 -3.83; Si -1.30 5.22 -0.24; C 4.38 -0.99 3.01; Ni 2.69 -2.91 -3.80; Ni 0.03 -0.17 -5.50; Ni -5.23 1.83 -0.64; Ni 5.17 -0.13 -2.13; C 4.05 -2.40 3.03; C -3.63 2.98 3.09; C 0.98 -4.69 3.03; Ni -2.56 4.63 -2.15; Si -4.18 3.86 -0.51; Si 0.98 4.12 -3.84; C 2.36 -4.25 3.04; Ni -0.02 5.37 -2.22; Si 1.72 1.33 -5.48; Si -0.82 -2.35 -5.47; C -1.93 4.83 3.10; Ni -2.52 -0.85 -5.49; Ni 2.59 -0.84 -5.47; Si 3.55 -4.96 -0.47; C -0.56 5.27 3.09; C -5.33 1.13 3.09; Si -0.86 3.19 -5.50; C 0.56 -0.86 6.40; C 0.89 0.55 6.40; Ni 5.39 -3.55 -0.57; C -0.81 -1.30 6.39; C -0.16 1.52 6.40; Si -3.39 1.33 -5.49; Ni -5.02 1.89 -3.88; C -1.86 -0.33 6.40; C -1.54 1.08 6.41; C 5.11 -3.37 3.06; C 1.62 -1.83 6.39; C 0.66 -6.10 3.04; C 2.26 0.99 6.40; C -4.68 3.95 3.10; C 3.41 -5.22 3.07; Si -4.15 4.10 -3.81; C -1.14 -2.71 6.39; C 0.16 2.93 6.40; Si 1.71 -4.19 -5.46; Si -6.08 3.11 -2.26; Si 1.43 -7.04 -0.37; C 2.99 -1.39 6.40; C 3.32 0.02 6.40; C -3.24 -0.77 6.40; Ni 2.58 -6.35 -2.28; C -2.59 2.05 6.42; C -2.99 5.80 3.11; Si -1.61 5.93 -3.83; C 1.29 -3.24 6.39; Si 6.07 -1.41 -3.80; C 2.59 2.40 6.40; Si 3.56 -5.11 -3.86; Si -1.57 0.42 -7.15; Si 4.27 -2.35 -5.48; Si 0.99 -1.44 -7.14; C -0.08 -3.69 6.39; C 1.54 3.37 6.40; Ni 0.12 1.92 -7.15; Ni 5.22 -3.61 -3.81; C -6.38 2.10 3.11; C 4.78 -4.78 3.08; Ni 5.13 -0.15 -5.49; C -0.89 3.90 6.42; C -4.36 5.36 3.10; Ni -6.47 3.95 -0.18; C -2.27 3.46 6.43; Ni -5.09 5.31 -2.09; C -6.06 3.51 3.10; Ni -2.55 4.68 -5.51; Ni 0.01 5.38 -5.52; C -3.97 1.61 6.42; C -4.29 0.20 6.41; C 6.48 -2.93 3.09; Si -2.40 7.44 -0.08; C 1.71 -7.07 3.08; Si -3.38 6.81 -2.20; C 3.08 -6.63 3.08; C 4.04 -2.36 6.41; Si 3.53 0.43 -7.14; Ni -2.44 2.60 -7.16; Ni 0.12 -3.62 -7.14; C 2.35 -4.21 6.41; Ni 2.68 2.61 -7.13; Ni 2.67 -2.94 -7.14; C -0.41 -5.10 6.40; C -2.66 7.21 3.10; Si 0.98 4.10 -7.15; C 3.72 -3.77 6.42; C -0.57 5.31 6.42; C -3.32 4.43 6.43; C -5.02 2.58 6.43; C 5.42 -1.92 6.43; Si -5.96 3.19 -5.51; C 2.02 -5.62 6.42; Ni 0.04 -0.17 -8.79; Ni 2.57 -6.40 -5.51; C 0.65 -6.07 6.41; C -4.69 3.99 6.44; Ni -4.99 1.92 -7.16; Si 1.72 1.34 -8.82; C -1.62 6.28 6.44; Si -0.83 -2.36 -8.82; Ni -2.52 -0.86 -8.79; C -2.99 5.84 6.44; Ni 2.58 -0.85 -8.79; Ni -5.08 5.37 -5.51; Si -4.13 4.10 -7.17; C 4.77 -4.74 6.44; C -6.39 2.14 6.44; Ni -2.47 8.14 -3.89; Si -0.84 3.19 -8.83; Si -3.41 6.87 -5.51; Si -1.59 5.97 -7.16; Si 3.52 -5.12 -7.15; Si 6.07 -1.44 -7.15; Si -3.39 1.33 -8.83; Ni 5.21 -3.62 -7.16; C 6.47 -2.89 6.44; C 3.07 -6.60 6.43; C 6.15 -4.30 6.44; Si 1.71 -4.21 -8.82; C 4.45 -6.15 6.44; Si -0.42 1.72 9.87; Si 4.25 -2.35 -8.83; Ni 0.41 -1.71 9.93; Si 2.14 -0.26 9.86; Ni 5.13 -0.16 -8.79; Ni -2.53 4.69 -8.80; Ni 0.03 5.38 -8.79; Si -2.96 -0.28 9.87; Ni -2.14 -2.40 9.94; Si -0.41 -3.83 9.86; Si -1.54 0.40 -10.49; Si 0.99 -1.43 -10.48; C 2.75 -8.01 6.44; Ni 2.95 -2.38 9.94; Ni -2.14 3.16 9.94; Ni 0.11 1.93 -10.47; Ni 0.41 3.83 9.95; Ni -2.44 2.59 -10.48; Si 3.55 0.42 -10.49; Ni 0.11 -3.61 -10.48; Si -5.95 3.19 -8.83; Ni 2.67 2.60 -10.47; Ni -2.45 8.16 -7.16; Ni 2.57 -6.41 -8.79; Ni 2.66 -2.96 -10.48; Si 1.00 4.11 -10.48; Si -5.52 1.73 9.88; Ni 5.50 -1.71 9.94; Ni -5.08 5.38 -8.80; Si 4.67 -3.83 9.87; Si -2.97 5.28 9.88; Si 2.13 -5.82 9.86; Ni -4.70 3.84 9.95; Si -3.40 6.89 -8.84; Ni -4.99 1.93 -10.48; Si -4.10 4.11 -10.49; Si -1.55 5.96 -10.49; Si 3.54 -5.14 -10.49; Si 6.09 -1.43 -10.49; Ni 5.20 -3.62 -10.48; Ni 2.95 -7.94 9.94; Ni -2.44 8.15 -10.48"}, "run_times": ["r²SCAN+rVV10 stresses of the perfect crystal, for its lattice, in the DFT code (8 atoms): 113 s on 16 vCPUs (AMD EPYC).", "relaxations with the learned potential PET-MAD, which propose the guest's sites, 4 runs (96 to 214 atoms): 142 to 558 s each on 16 vCPUs (AMD EPYC, Intel Xeon).", "r²SCAN+rVV10 relaxation, 20 runs (96 to 215 atoms): 76 to 1,318 s each on 8 vCPUs (AMD EPYC, AMD EPYC 9755, Intel Xeon).", "r²SCAN+rVV10 single point, with a search for lower electronic states, in the DFT code, 3 runs (96 to 97 atoms): 340 to 831 s each on 8 vCPUs (AMD EPYC, Intel Xeon).", "rev-vdW-DF2 stresses of the perfect crystal, for its lattice, in the DFT code (8 atoms): 86 s on 16 vCPUs (AMD EPYC).", "rev-vdW-DF2 single point, with a search for lower electronic states, in the DFT code, 2 runs (96 to 97 atoms): 556 to 916 s each on 8 vCPUs (Intel Xeon).", "RPBE+D4 stresses of the perfect crystal, for its lattice, in the DFT code (8 atoms): 76 s on 16 vCPUs (AMD EPYC).", "RPBE+D4 single point, with a search for lower electronic states, in the DFT code, 2 runs (96 to 97 atoms): 535 to 1,083 s each on 8 vCPUs (Intel Xeon).", "r²SCAN+rVV10 single point, with a search for lower electronic states, in the DFT code, 7 runs (214 to 215 atoms): 735 to 1,859 s each on 16 vCPUs (AMD EPYC, AMD EPYC 9755, Intel Xeon).", "rev-vdW-DF2 single point, with a search for lower electronic states, in the DFT code, 2 runs (214 to 215 atoms): 368 to 768 s each on 16 vCPUs (AMD EPYC, Intel Xeon).", "RPBE+D4 single point, with a search for lower electronic states, in the DFT code, 2 runs (214 to 215 atoms): 373 to 423 s each on 16 vCPUs (AMD EPYC).", "r²SCAN+rVV10 relaxation, 7 runs (214 to 215 atoms): 420 to 5,378 s each on 16 vCPUs (AMD EPYC, AMD EPYC 9R45, Intel Xeon).", "r²SCAN+rVV10 single point, with a search for lower electronic states, in the DFT code (214 atoms): 696 s on 32 vCPUs (AMD EPYC).", "r²SCAN+rVV10 relaxation, 2 runs (214 to 215 atoms): 41 to 50 s each on one H100.", "r²SCAN+rVV10 single point, with a search for lower electronic states, in the DFT code, 4 runs (215 atoms): 57 to 107 s each on one H100.", "rev-vdW-DF2 single point, with a search for lower electronic states, in the DFT code, 2 runs (215 atoms): 35 to 48 s each on one H100.", "rev-vdW-DF2 single point, with a search for lower electronic states, in the DFT code (214 atoms): 796 s on 32 vCPUs (Intel Xeon).", "RPBE+D4 single point, with a search for lower electronic states, in the DFT code, 2 runs (215 atoms): 39 to 41 s each on one H100.", "RPBE+D4 single point, with a search for lower electronic states, in the DFT code (214 atoms): 1,166 s on 32 vCPUs (Intel Xeon)."]}